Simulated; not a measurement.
{"formula": "NaBr", "space_group": "Fm-3m", "property": "the gap in a hybrid whose exact exchange follows the crystal's screening at every distance", "method": {"name": "a range-separated dielectric-dependent hybrid, starting from the crystal as relaxed in r²SCAN+rVV10", "program": "dft", "run_in": "DD-RSH-CAM with spin–orbit coupling", "in_general": "DD-RSH-CAM (Chen et al., 2018, Phys. Rev. Materials 2, 073803) has full exact exchange at short range, and at long range a share 1/ε∞, by r²SCAN. Elements beyond Ni bring spin–orbit coupling, except beside some lanthanides. Zero-point motion is omitted. On 37 semiconductors without O or Cu, at measured cells, its mean error was 0.16 eV, and plain HSE06's 0.22. Many oxides' gaps are 0.5 to 1 eV too wide. The DFT code gives the permittivity, the screening and the levels. Our own scripts fit the range, and find the band edges, taking levels between the k-mesh's points from a like hybrid of shorter range."}, "notes": ["The share at long range is the inverse of the electronic permittivity, which by perturbation theory in r²SCAN is 2.75."], "structure": {"cell": {"a": 5.897}, "sites": [["Na", "4a", 0, 0, 0], ["Br", "4b", 0.5, 0.5, 0.5]], "relaxed_in": "r²SCAN+rVV10", "starting_structure": "a measured one from the Crystallography Open Database"}, "values": {"band_gap_by_DD-RSH-CAM_in_eV": 7.3, "excess_of_the_least_direct_gap_over_the_band_gap_by_DD-RSH-CAM_in_eV": 0, "electronic_permittivity_by_r²SCAN": 2.75, "inverse_range_of_the_screening_in_Å⁻¹": 1.17}, "notes_on_the_results": {"notes": ["The DFT code calculated the crystal as relaxed in r²SCAN+rVV10, with no atom moved, and made its orbitals self-consistent in the dielectric-dependent hybrid DD-RSH-CAM. Here its share of exact exchange falls from 100% at short range to 36.4% at long range, and the rest is PBE's. The share is half way down when two electrons are 0.41 Å apart.", "The inverse range, μ = 1.17 Å⁻¹, is fitted to the screening, as calculated at 180 wavevectors in the random-phase approximation on r²SCAN's bands.", "Band gap in DD-RSH-CAM, with spin–orbit coupling: 7.30 eV, direct, at Γ. Without the coupling the band gap is 7.50 eV."]}, "run_times": {"this_calculation": ["r²SCAN DFPT permittivity and Born charges with their ground state (2 atoms, 6×6×6 k-mesh, 6×6×6 k-mesh for the field's response in a reduced basis): 9 s on 4 vCPUs (Intel Xeon).", "RPA@r²SCAN dielectric matrix at one q-point with its ground state (2 atoms, 2×2×2 k-mesh, 460 empty bands, 150 eV screening cutoff): 2 s on 4 vCPUs (Intel Xeon).", "DD-RSH-CAM single point (2 atoms, 5×5×5 k-mesh): 3 s on 16 vCPUs (Intel Xeon).", "DD-RSH-CAM's screened stand-in single point with band energies (2 atoms, 5×5×5 k-mesh, bands at 1 k-point): 6 s on 16 vCPUs (Intel Xeon).", "r²SCAN+SOC single point with band energies (2 atoms, 5×5×5 k-mesh, with a search for the band edges over many further k-points): 3 s on 4 vCPUs (Intel Xeon).", "DD-RSH-CAM+SOC single point (2 atoms, 5×5×5 k-mesh): 12 s on 16 vCPUs (Intel Xeon).", "Together these used 6.5 vCPU-minutes."]}}